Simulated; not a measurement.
{"step": "H2* → 2 H*", "face": "Rh(111)", "about": "Part of a network of reactions for the thermal atomic layer deposition of Rh on itself. The slab was cut from the crystal at rev-vdW-DF2's lattice (a = 3.811 Å), and is 6.6 Å thick, with its lowest 50% of atoms held. In rev-vdW-DF2's tests of this slab with Cl, CO and an adatom, a finer k-mesh than the energies' moved an energy of adsorption by up to 0.01 eV (0.6%), a wider cell (where the site was the same) by 0.04 eV (2.1%), and more held layers by 0.06 eV (3.0%), where the percentages are of those energies' mean size. The clean slab has no moment in rev-vdW-DF2, but r²SCAN+rVV10 has a magnetic state that is 3 meV an atom lower, which isn't used.", "method": "Plane-wave PAW DFT in our DFT code. rev-vdW-DF2 made the structures and vibrations, from starts that learned potentials proposed, and r²SCAN+rVV10, optB88-vdW and RPBE are single points on those structures. optB88-vdW is close kin to rev-vdW-DF2, so their agreement shows little, and RPBE has no dispersion, so it binds large fragments too weakly. A star marks what is adsorbed. Each fragment is alone in its cell on a clean face, where a film that grows is crowded and rough. Energies are electronic, with no zero-point energy unless they say so. The slab is Rh64, with its lowest 32 atoms held, in a cell of 1.01 nm² by 22.5 Å, with a dipole correction. Its k-mesh is 2×2 shifted for structures and 3×3 shifted for energies, which are extrapolated from a Gaussian smearing of 0.2 eV. Each energy had a search for lower electronic states. rev-vdW-DF2's also tested for a magnet, and the other methods have spin only where it found one. Wavenumbers are with the slab held still, so by the reduced mass the stretch of a bond to one of its atoms is too low, by up to about half where that atom is much the lighter. Reactants and products are each at their lowest found, and apart, from runs that aren't among those timed here. For a metal complex that any cycle doses, a whole silane, H2, O2, O3 and N2O, that is only among the forms in which it lands from the gas. Free molecules and solids were relaxed in rev-vdW-DF2 too, in cells and meshes of their own, and each method has one cutoff for them and the slab. Atoms count as bonded within 1.22 times the sum of their covalent radii plus 0.1 Å, and hollows of different stacking aren't told apart.", "search": "The learned potential PET-MAD began 18 scans and 40 guesses with the bonds half made, and refined the lowest, which it also tried at 24 other places. Another learned potential climbed from 32 copies of the lowest tops. DFT tried 1 of the lowest paths, and a lower one may exist. Moves between sites and conformers are taken to be faster than the step. One calculator jumped between all these structures, which is the likely cause of any warning on its trajectory's energy.", "known_errors": ["Against 15 barriers of small molecules on Ru, Rh, Ir and NiAl, derived from measurements (three are those of functionals that match molecular beams, one of them RPBE), the mean absolute error was 0.41 eV (46% of the mean size) in rev-vdW-DF2, 0.50 (55%) in r²SCAN+rVV10, 0.35 (39%) in optB88-vdW and 0.16 (18%) in RPBE. On average rev-vdW-DF2 put the 7 from the gas 0.56 eV (77%) too low, the 5 splittings on the surface 0.29 eV (31%) too low and the 3 recombinations 0.28 eV (22%) too high. In rev-vdW-DF2, 29 differences between them of over 0.2 eV (0.87 on average) were 58% off, and 86% had the right sign. So rev-vdW-DF2 missed our pass mark (0.2 eV and 25%, with differences under 50% off and 85% right in sign). RPBE met it. Trends between faces are barely tested. No measured case had a halogen, a precursor or a large ligand, or was on Mo or a silicide.", "A random 162 steps were searched again on PET-MAD alone, about three times as hard and from another seed. In rev-vdW-DF2 its top was over 0.1 eV lower (about 14% of a typical barrier) in 24, and that much higher in 11. Only 10 of the lower ones were converged saddles that lead to the products, and those were at most 0.5 eV lower.", "As a test of the program alone, VASP made r²SCAN+rVV10 single points on the same structures for 1099 steps of smaller fragments without spin. Its barriers differed from our DFT code's by a mean 0.004 eV (0.6% of their mean size), and by at most 0.03."], "outcome": "The top is a saddle that was converged on DFT's forces, with a negative curvature along its mode. DFT relaxations from its two sides gave the structures before and after it. Those could stop at 0.05 eV/Å, so either may be a shelf and no true minimum.", "top_above_the_reactants_eV": {"rev-vdW-DF2": 0.02, "r²SCAN+rVV10": 0.01, "optB88-vdW": 0.04, "RPBE": 0.03, "range": "0.03 eV, of values near zero (0.03 eV without RPBE)"}, "top_above_the_free_molecule_eV": {"rev-vdW-DF2": -0.45, "r²SCAN+rVV10": -0.64, "optB88-vdW": -0.35, "RPBE": -0.19, "range": "0.45 eV, 110% of their mean size (0.29 eV without RPBE)", "signs": "agree"}, "reaction_energy_eV": {"rev-vdW-DF2": -0.57, "r²SCAN+rVV10": -0.62, "optB88-vdW": -0.53, "RPBE": -0.53, "range": "0.09 eV, 16% of their mean size (0.09 eV without RPBE)", "signs": "agree"}, "rates": {"about": "By transition-state theory, at kT/h over the highest in free energy of the top and the two sides, with no tunnelling, diffusion or count of equivalent paths. Where two fragments meet, a constant is per site, and is to be multiplied by both coverages. The adsorbate's atoms vibrate harmonically on a rigid slab, with imaginary modes and those under 50 cm⁻¹ raised to that, which understates the entropy of what is loosely bound.", "°C": [200, 300, 400], "forward": "In every method its free energy only falls, so it's at the theory's ceiling of kT/h, about 1e13 per s.", "backward": {"rev-vdW-DF2_zero_point_change_to_the_top_eV": -0.05, "rev-vdW-DF2_prefactor_over_the_top_at_300_°C_per_s": "2.7e+14", "log10_rate_constant_per_s": {"rev-vdW-DF2": [7.6, 8.9, 9.8], "r²SCAN+rVV10": [7.1, 8.5, 9.4], "optB88-vdW": [8.1, 9.3, 10.1], "RPBE": [8.1, 9.3, 10.1], "range": [1.0, 0.8, 0.7], "range_without_RPBE": [1.0, 0.8, 0.7]}}, "from_the_gas": {"about": "Of an ideal gas that is trapped at every collision, and then either leaves or takes this step, on 15 sites a nm².", "collisions_per_site_and_s_at_10_Pa": [57000.0, 52000.0, 48000.0], "log10_chance_per_collision": {"rev-vdW-DF2": [0.0, 0.0, 0.0], "r²SCAN+rVV10": [0.0, 0.0, 0.0], "optB88-vdW": [0.0, 0.0, 0.0], "RPBE": [0.0, -0.1, -0.1], "range": [0.0, 0.1, 0.1], "range_without_RPBE": [0.0, 0.0, 0.0]}}}, "in_rev-vdW-DF2": {"apart": {"H2*": "H to 1 Rh (×2)", "H*": "H to 3 Rh"}, "along_the_path": {"before": {"eV_against_the_top_on_the_structures_mesh": -0.02, "parting_H1–H2_Å": 0.95, "bonded": "H to 1 Rh (×2)"}, "top": {"eV_against_the_top_on_the_structures_mesh": 0.0, "parting_H1–H2_Å": 1.17, "bonded": "H to 1 Rh (×2)"}, "after": {"eV_against_the_top_on_the_structures_mesh": -0.65, "parting_H1–H2_Å": 2.75, "bonded": "H to 3 Rh (×2)"}}, "at_the_top": {"bonds_to_the_slab_Å": {"H1–Rh(s)": [1.6], "H2–Rh(s)": [1.61]}, "bader_charge_e": 0.01, "bader_charges_e": {"H1": 0.0, "H2": 0.0}, "work_function_eV": {"clean": 5.43, "with_it": 5.29}, "d_band_centre_of_the_bonded_atoms_when_clean_eV": -1.77, "largest_move_of_a_slab_atom_Å": 0.15, "wavenumbers_cm-1": "669i 57i 165 284 1951 1974", "structure_Å": "H1 0.00 0.00 1.65; H2 0.62 0.99 1.63; Rh(s) 0.28 0.47 0.15"}}, "doubts": ["Some of these results are doubtful; see the notes after them."], "notes_on_the_results": {"doubts": ["On PET-MAD the molecule broke as it landed in 30 of 40 tries, so it probably also has a faster way to split than this one."]}, "run_times": ["a search for a fragment's poses with the learned potential PET-MAD (66 atoms): 152 s on 16 vCPUs (AMD EPYC).", "a search for a step's saddles with the learned potential PET-MAD (66 atoms): 531 s on 16 vCPUs (AMD EPYC).", "rev-vdW-DF2 search for a saddle and its ends in our DFT code, with the learned potential PET-MAD choosing the steps (66 atoms): 318 s on 16 vCPUs (AMD EPYC).", "rev-vdW-DF2 relaxation of a slab in our DFT code (64 atoms): 27 s on 16 vCPUs (AMD EPYC).", "rev-vdW-DF2 single point on a slab in our DFT code, with a search for lower electronic states, 3 runs (64 to 66 atoms): 21 to 254 s each on 16 vCPUs (AMD EPYC).", "r²SCAN+rVV10 single point on a slab in our DFT code, with a search for lower electronic states, 2 runs (64 to 66 atoms): 103 to 128 s each on 16 vCPUs (AMD EPYC).", "optB88-vdW single point on a slab in our DFT code, with a search for lower electronic states, 2 runs (64 to 66 atoms): 43 to 52 s each on 16 vCPUs (AMD EPYC).", "RPBE single point on a slab in our DFT code, with a search for lower electronic states, 2 runs (64 to 66 atoms): 26 to 77 s each on 16 vCPUs (AMD EPYC, Intel Xeon).", "searches for saddles and their ends with a learned potential, and not DFT (66 atoms): 14 s on one shared H100.", "rev-vdW-DF2 force constants of an adsorbate by finite differences in our DFT code (66 atoms): 92 s on 16 vCPUs (AMD EPYC)."]}